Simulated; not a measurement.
{"formula": "LaAg10Al2", "space_group": "Fmmm", "property": "optical response and colour of a metal", "method": {"name": "r²SCAN", "program": "dft", "known_error": "In our tests on 21 metals, its reflectance near 633 nm missed the measured one by 4 percentage points in the median, but by 19 to 28 in copper, TiN and AuAl₂, and in an earlier test by 38 in VN."}, "notes": ["The spectrum is that of independent particles, without local fields or spin–orbit coupling. The free electrons' damping isn't calculated, but taken as 0.1 eV. The transitions between bands are smeared by 0.1 eV, and their lifetimes, which would smooth peaks and dips, are left out.", "A reflectance is a flat surface's at normal incidence, and the colour is that of its mirror reflection in daylight. They and ε are means over polarisations. The film is free-standing and has that mean ε, and the sunlight is AM1.5G. The sphere is far smaller than the wavelength, and a value for a range is a mean over photon energy.", "r²SCAN puts the filled d bands of Ag too high, so any transitions from them begin too low, in a true metal by some tenths of an eV. r²SCAN misplaces the f levels of La, so the transitions from or to them are unreliable.", "The lowest plasmon is taken as the first energy at which ε₁ rises through zero with an ε₂ under 2, or under 5 if that zero is sharp. The strongest peak of energy loss can lie far higher. Over 8 eV ε₁ often grazes zero, so the plasmon can be many eV wide, and another zero could have counted. Its energy hasn't been tested against measurement."], "structure": {"cell": {"a": 5.406, "b": 13.357, "c": 13.434}, "sites": [["La", "4a", 0, 0, 0], ["Ag", "8e", 0.25, 0.25, 0], ["Ag", "16m", 0, 0.1071, 0.3876], ["Ag", "16m", 0, 0.1714, 0.1781], ["Al", "8d", 0.25, 0, 0.25]], "relaxed_in": "r²SCAN", "starting_structure": "a calculated one from the Alexandria database"}, "values": {"unscreened_plasma_energy_of_free_electrons_eV": 4.44, "least_unscreened_plasma_energy_over_polarisations_eV": 3.91, "polarisation_of_plasmon_and_onset": "along b", "lowest_plasmon_eV": 8.17, "interband_onset_eV": null, "reflectance_percent": {"450 nm": 65, "550 nm": 71, "633 nm": 74, "650 nm": 74}, "permittivity_at_633_nm": {"ε1": -15, "ε2": 13}, "interband_ε2": {"0.5 eV": 112, "0.75 eV": 76, "1 eV": 52, "1.25 eV": 35, "1.5 eV": 23, "2 eV": 13, "3 eV": 5.9, "5 eV": 4.9}, "plasmonic_quality_−ε1/ε2_at_633_nm": 1.1, "colour_CIELAB": {"L*": 87, "a*": 1, "b*": 5, "C*": 5}, "sunlight_absorbed_by_an_opaque_piece_percent": 26, "daylight_through_a_10_nm_film_percent": 32, "width_of_hyperbolic_range_eV": 0.0, "absorption_of_a_small_sphere_in_water_um2_per_um3": {"400 to 700 nm": 25, "700 to 1350 nm": 3.0}, "mean_interband_ε2_from_800_to_2500_nm": 56}, "ground_state": {"method": "r²SCAN", "program": "dft", "energy_above_hull_meV_per_atom": 34, "magnetic_order": "none"}, "notes_on_the_results": {"notes": ["The free electrons' plasma energy is 4.44 eV (4.5 along a, 4.9 along b and 3.9 along c). The plasmon is given for light polarised along b, where the crystal conducts best. That polarisation's ε₁ first rises through zero at 3.61 eV, but with an ε₂ of 3.9 that is too damped to count as a plasmon. With such a loss a zero counts only if its width is under a fifth of its energy, and this one's width is 1.36 eV. The lowest zero that is sharp, or has little loss, is the plasmon at 8.17 eV. By axis, the lowest plasmons are: 7.64 eV along a, none under 8 eV (a zero at 3.61 eV is too damped) along b and 7.70 eV along c.", "Up to 8 eV, the mean ε₂ of the transitions between bands has a local peak of 6.7 at 4.2 eV. For light polarised along b, the ε₂ of the transitions between bands is already over 1 at 0.3 eV, the lowest energy that is looked at, so no onset is given. A clear window, in which it stays under 1 just above the plasmon, is looked for only where the plasmon lies under 5 eV.", "At 633 nm, depending on the polarisation, it reflects 71% along a, 78% along b and 72% along c, a contrast of 8 points by the unrounded values.", "Between 0.5 and 5 eV, a small sphere of it in water absorbs with its most prominent peak at 3.41 eV, where its cross-section for each volume is 76 μm² per μm³ and ε is −3.5 + 4.4i for the polarisation that absorbs most. By 5 eV that cross-section has risen further, to 106. The sphere's plasmon needs ε₁ near −3.5 and a small ε₂.", "From 3.61 eV to 4.41 eV, ε₁ is negative for one polarisation and positive for another, and that is the widest of several such stretches. But to count as hyperbolic it has to be larger in size than ε₂ in both, and no such range is 0.05 eV wide. Within that stretch it comes nearest at 4.00 eV, where ε is −1.1 + 6.4i along a, 1.6 + 5.6i along b and −1.9 + 6.2i along c."]}, "run_times": {"this_property": ["r²SCAN single point with independent-particle optics (13 atoms, 256 k-points, 128-point k-mesh for the optics, 189 bands, k·p interpolation between the k-points): 2.8 min on 4 vCPUs (AMD EPYC)."]}}